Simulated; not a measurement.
{"material": "Sr on InAs(110)", "family": "semiconductors under one contact", "design": {"semiconductor": "InAs", "face": "(110)", "contact": "Sr"}, "name": "Sr on InAs(110)", "semiconductor": "InAs", "semiconductor_face": "(110)", "contact": "Sr", "contact_structure": "fcc", "contact_space_group": "Fm-3m", "spin": "none, so any magnetic order is left out", "terminating_element": null, "segregated_element": null, "method": "Periodic cells of alternating semiconductor and contact, each with two interfaces and its own orientation of the contact, which takes the strain. The learned potential PET-MAD chose each cell's endings and arrangement. Our DFT code then relaxed all but the semiconductor's middle in r²SCAN (PAW, 480 eV). A barrier joins r²SCAN's Fermi level to the bulk's HSE06 band edges through the electrostatic potential in that middle, with spin–orbit coupling in the valence edge. It and the interface energy are means of the cell's two interfaces. The interface energy is against the bulk semiconductor and the strained contact, whose strain energy is the learned potential's, at the chemical potentials given, which are in the middle of any range that is left free, and against the pure element for any added atoms. That with no reservoir has each cell at the potentials that favour it least, of those that the two crystals allow. A relaxation has settled once its forces are under 0.12 eV/Å and the next step promises under 0.03 eV, or once they are under 0.35 eV/Å and two steps have gained under 0.03 eV.", "check_against_measurements": {"summary": "The calculated electron barriers were compared with 84 published values, for cleanly laid metals and a few silicides on 16 semiconductors, and their difference between two semiconductors under one contact was 0.42 eV off (root mean square), or 0.38 eV without two partly finished cases. Diamond, SiC, GaN and ZnO were then set aside, as their barriers had been 0.6 to 1.2 eV off in separate checks of changing the contact, and on the other eleven it was 0.30 eV off, against 0.58 eV for predicting none, with barriers that were 0.16 eV too low on average, and nearly 0.4 eV on ZnS, ZnTe and CdTe. The difference between two contacts on one III–V crystal was worse than predicting none, and so was that between two nitrides or other such compounds on Si or Ge. On Ge, counting a later comparison, six of the seven contacts that were calculated under 0.35 eV measure 0.49 to 0.60. The ordered alloys, InAs, GaSb, AlSb, AlP, BP, BAs, BeTe, CdSe, the polar faces of CdS, compound contacts on any of these but Si and Ge, hole barriers, interface energies and the effect of changing the face are unchecked.", "properties": {"electron barrier": {"bar": "missed, with an error in a change of 0.42 eV, against a bar of 0.40 and 1.50 for predicting no change, once two partly finished cases are counted", "least_change_taken_as_resolved": "0.45 eV"}}, "failed": {"a barrier's change between two contacts on one III–V crystal": "an error in a change of 0.22 eV, against a bar of 0.40 and 0.17 for predicting no change", "a barrier's change between two nitrides or other such compounds on Si or Ge": "an error in a change of 0.36 eV, against a bar of 0.40 and 0.26 for predicting no change"}}, "notes": ["arsenic's chemical potential is against its layers as r²SCAN relaxed them, which lie much further apart than in grey arsenic", "every interface is clean and at 0 K; the search lets the outer 3 to 4 Å of each crystal mix, which for a reactive metal can take up most or all of the contact, as that may be only 11 Å thick", "the search is short and can miss the lowest arrangement, and the barriers have no image lowering or band bending", "the k-mesh is shifted to leave out the zone's centre, so states at a band's very edge aren't sampled; a negative barrier means that the Fermi level lies in the band, and its size is rough", "VASP supplied the band edges' small steps from the k-mesh to the true extrema, and the spin–orbit shift"], "caution": "Some of these results are doubtful; see the notes after them.", "electron_barrier_eV": -0.67, "hole_barrier_eV": 0.92, "hse06_band_gap_eV": 0.25, "interface_energy_J_per_m2": -3.03, "interface_energy_with_no_reservoir_J_per_m2": -2.84, "values_are": "means over the cells", "cells_without_a_result": 0, "barrier_standard_error_eV": 0.14, "barrier_standard_error_is": "from the 0.14 eV by which such a contact's cells usually scatter", "chemical_potentials_against_the_elements_eV": {"In": -0.39, "As": -0.39, "Sr": 0.0}, "cells": [{"contact_face": "(100)", "contact_strains_percent": [6.2, 0.1], "area_angstrom2": 79.1, "formula": "As40In35Sr22", "electron_barrier_eV": -0.67, "hole_barrier_eV": 0.92, "interface_energy_J_per_m2": -3.03, "depth_of_the_deepest_atom_whose_bonding_differs_from_the_bulks_angstrom": 4.4, "k_mesh": [4, 2, 1], "largest_force_eV_per_angstrom": 0.076, "relaxation_settled": true, "thickest_mixed_layer_angstrom": 8.5, "contact_atoms": 22, "contact_atoms_over_3.6_angstrom_from_the_semiconductors": 0, "structure_from_the_learned_potential": {"lattice_angstrom": [[0.0, 6.108, 0.0], [-12.957, 0.0, 0.0], [1.851, 0.604, 37.39]], "species": ["As", "In", "As", "Sr", "Sr", "As", "Sr", "As", "Sr", "Sr", "Sr", "As", "In", "Sr", "As", "As", "Sr", "Sr", "In", "In", "As", "As", "As", "In", "In", "In", "In", "As", "In", "As", "In", "As", "In", "As", "In", "As", "In", "As", "In", "As", "In", "As", "In", "As", "In", "As", "In", "As", "In", "As", "In", "As", "In", "As", "In", "As", "In", "As", "In", "As", "In", "As", "As", "In", "In", "In", "As", "As", "In", "In", "In", "As", "As", "As", "Sr", "In", "As", "Sr", "Sr", "Sr", "As", "In", "Sr", "In", "As", "Sr", "Sr", "Sr", "In", "Sr", "As", "As", "Sr", "Sr", "Sr", "Sr", "As"], "cartesian_positions_angstrom": [[-9.258, 5.136, -18.357], [-11.172, 2.645, -14.374], [-14.423, -0.883, -15.566], [-8.501, 4.932, -15.037], [-5.446, 1.736, -14.486], [-5.744, 4.827, -14.038], [-14.501, 2.173, -15.313], [-8.57, 1.772, -13.873], [-12.506, -0.494, -13.192], [-3.131, 5.108, -12.667], [-6.766, 3.489, -11.602], [-2.418, 2.069, -12.319], [-10.057, 3.603, -12.045], [-8.945, 0.484, -10.997], [-12.15, 5.269, -10.057], [-5.158, 5.531, -10.115], [-12.958, 2.259, -10.322], [-4.025, 2.376, -9.695], [-9.577, 3.754, -9.208], [-2.052, 5.053, -9.189], [-6.676, 1.828, -7.79], [-10.646, 1.741, -7.648], [-2.067, 1.459, -7.644], [-8.623, 6.104, -7.491], [-12.702, 0.071, -7.489], [-4.812, 6.042, -7.523], [-10.797, 3.054, -5.399], [0.0, 4.581, -5.399], [-6.478, 3.054, -5.399], [-8.638, 4.581, -5.399], [-2.16, 3.054, -5.399], [-4.319, 4.581, -5.399], [-8.638, 0.0, -3.239], [-10.797, 1.527, -3.239], [-4.319, 0.0, -3.239], [-6.478, 1.527, -3.239], [0.0, 0.0, -3.239], [-2.16, 1.527, -3.239], [-6.478, 3.054, -1.08], [-8.638, 4.581, -1.08], [-2.16, 3.054, -1.08], [-4.319, 4.581, -1.08], [-10.797, 3.054, -1.08], [0.0, 4.581, -1.08], [-4.319, 0.0, 1.08], [-6.478, 1.527, 1.08], [0.0, 0.0, 1.08], [-2.16, 1.527, 1.08], [-8.638, 0.0, 1.08], [-10.797, 1.527, 1.08], [-2.16, 3.054, 3.239], [-4.319, 4.581, 3.239], [-10.797, 3.054, 3.239], [0.0, 4.581, 3.239], [-6.478, 3.054, 3.239], [-8.638, 4.581, 3.239], [0.0, 0.0, 5.399], [-2.16, 1.527, 5.399], [-8.638, 0.0, 5.399], [-10.797, 1.527, 5.399], [-4.319, 0.0, 5.399], [-6.478, 1.527, 5.399], [-8.637, 4.544, 7.439], [-10.794, 3.056, 7.553], [-2.201, 3.005, 7.59], [-6.507, 3.008, 7.588], [-4.35, 4.619, 7.647], [-0.033, 4.629, 7.74], [-12.848, 1.086, 8.666], [-8.664, 5.842, 9.664], [-4.527, 0.183, 9.716], [-2.216, 1.688, 10.069], [-6.715, 1.668, 9.903], [-10.443, 1.74, 9.966], [-1.643, 4.701, 10.759], [-8.592, 3.361, 11.31], [-4.461, 5.265, 12.166], [-4.43, 2.305, 12.595], [-7.387, 0.141, 12.718], [-12.046, 1.712, 12.599], [-13.002, 4.624, 13.484], [-8.715, 3.156, 14.162], [-2.798, 5.653, 14.621], [-1.67, 2.592, 14.928], [-6.172, 1.508, 15.266], [-6.373, 4.508, 16.222], [-11.471, 3.611, 16.083], [-9.024, 0.87, 16.613], [-12.629, 0.441, 15.575], [-4.313, 1.768, 18.001], [-5.073, 4.732, 19.051], [-10.444, 2.571, 18.797], [-2.538, 5.369, 20.689], [-13.023, 1.061, 18.801], [-10.19, 5.35, 20.173], [-7.614, 2.676, 20.07], [-2.294, 2.356, 20.177]]}, "structure_relaxed_in_r2scan": {"lattice_angstrom": [[0.0, 6.108, 0.0], [-12.957, 0.0, 0.0], [1.879, 0.51, 37.389]], "species": ["As", "In", "As", "Sr", "Sr", "As", "Sr", "As", "Sr", "Sr", "Sr", "As", "In", "Sr", "As", "As", "Sr", "Sr", "In", "In", "As", "As", "As", "In", "In", "In", "In", "As", "In", "As", "In", "As", "In", "As", "In", "As", "In", "As", "In", "As", "In", "As", "In", "As", "In", "As", "In", "As", "In", "As", "In", "As", "In", "As", "In", "As", "In", "As", "In", "As", "In", "As", "As", "In", "In", "In", "As", "As", "In", "In", "In", "As", "As", "As", "Sr", "In", "As", "Sr", "Sr", "Sr", "As", "In", "Sr", "In", "As", "Sr", "Sr", "Sr", "In", "Sr", "As", "As", "Sr", "Sr", "Sr", "Sr", "As"], "cartesian_positions_angstrom": [[-9.185, 5.368, -18.189], [-11.256, 2.5, -14.276], [-14.526, -0.977, -15.65], [-8.41, 5.019, -14.94], [-5.433, 1.682, -14.236], [-5.683, 4.749, -13.816], [-14.48, 2.086, -15.543], [-8.557, 1.915, -13.739], [-12.68, -0.365, -13.285], [-3.009, 4.886, -12.661], [-7.0, 4.066, -11.248], [-2.232, 1.837, -12.486], [-10.169, 3.895, -12.143], [-9.568, 0.856, -10.886], [-12.279, 5.338, -10.107], [-4.472, 4.923, -9.835], [-13.093, 2.314, -10.288], [-4.113, 1.852, -10.086], [-9.961, 3.984, -9.242], [-2.175, 4.458, -8.489], [-6.632, 1.738, -7.806], [-10.754, 1.78, -7.703], [-2.203, 1.562, -7.664], [-8.658, 6.086, -7.58], [-12.889, 0.05, -7.559], [-4.637, 6.155, -7.436], [-10.797, 3.054, -5.399], [0.0, 4.581, -5.399], [-6.478, 3.054, -5.399], [-8.638, 4.581, -5.399], [-2.16, 3.054, -5.399], [-4.319, 4.581, -5.399], [-8.638, 0.0, -3.239], [-10.797, 1.527, -3.239], [-4.319, 0.0, -3.239], [-6.478, 1.527, -3.239], [0.0, 0.0, -3.239], [-2.16, 1.527, -3.239], [-6.478, 3.054, -1.08], [-8.638, 4.581, -1.08], [-2.16, 3.054, -1.08], [-4.319, 4.581, -1.08], [-10.797, 3.054, -1.08], [0.0, 4.581, -1.08], [-4.319, 0.0, 1.08], [-6.478, 1.527, 1.08], [0.0, 0.0, 1.08], [-2.16, 1.527, 1.08], [-8.638, 0.0, 1.08], [-10.797, 1.527, 1.08], [-2.16, 3.054, 3.239], [-4.319, 4.581, 3.239], [-10.797, 3.054, 3.239], [0.0, 4.581, 3.239], [-6.478, 3.054, 3.239], [-8.638, 4.581, 3.239], [0.0, 0.0, 5.399], [-2.16, 1.527, 5.399], [-8.638, 0.0, 5.399], [-10.797, 1.527, 5.399], [-4.319, 0.0, 5.399], [-6.478, 1.527, 5.399], [-8.646, 4.554, 7.44], [-10.798, 3.055, 7.567], [-2.169, 3.025, 7.603], [-6.507, 3.033, 7.585], [-4.337, 4.63, 7.64], [-0.015, 4.63, 7.74], [-12.89, 1.143, 8.547], [-8.683, 5.852, 9.7], [-4.485, 0.204, 9.719], [-2.243, 1.774, 10.08], [-6.688, 1.662, 9.865], [-10.417, 1.775, 9.93], [-1.612, 4.787, 10.75], [-8.563, 3.32, 11.293], [-4.406, 5.378, 12.196], [-4.522, 2.429, 12.449], [-7.347, 0.069, 12.806], [-12.163, 1.729, 12.406], [-12.807, 4.749, 13.353], [-8.554, 3.134, 14.207], [-2.746, 5.971, 14.612], [-1.52, 2.913, 14.819], [-6.053, 1.433, 15.329], [-6.24, 4.414, 16.311], [-11.348, 3.571, 16.044], [-8.931, 0.858, 16.678], [-12.367, 0.417, 15.446], [-4.665, 1.444, 18.31], [-5.256, 4.442, 19.239], [-10.488, 2.464, 18.843], [-2.591, 5.133, 20.772], [-13.233, 1.151, 18.549], [-10.251, 5.407, 20.066], [-7.717, 2.705, 20.256], [-2.489, 2.105, 20.252]]}}], "notes_on_the_results": {"notes": ["in cell 1 the two interfaces together are rich in the semiconductor's anions, as the search could choose among a face's endings and add atoms; a real contact with fewer to draw on could have another barrier", "in cell 1 none of the contact's atoms is clear of the semiconductor's, so the Fermi level is the reacted layer's, which needn't be a metal", "at electron barriers under 0.11 eV the Fermi level is inside r²SCAN's own conduction band, whose electrons may hold the barrier up", "in its cell the two crystals have mixed, so the interface isn't abrupt: the barrier there is that of the mixed layer found, and not of the contact's own crystal and face, and the interface energy includes the heat of that reaction, as far as this thin cell and short search let it go", "the search could add or remove atoms at the chemical potentials given, as if from a reservoir, and the interface energy includes what that gained; had the two crystals been their only source, with pure elements left over, the same cells would give −2.84 J/m², or less if those elements reacted in turn", "in cell 1 the thin contact has sheared, changed its structure or lost its order, as most atoms in its middle have left its crystal's sites, and the interface energy includes what that gained"]}, "run_times": ["structure search with the learned potential PET-MAD, 3 runs (61 to 106 atoms): 511 to 743 s each on 16 vCPUs (AMD EPYC).", "r²SCAN relaxation in our DFT code (97 atoms): 160 s on 16 vCPUs (AMD EPYC).", "r²SCAN single point in our DFT code (97 atoms): 413 s on 16 vCPUs (Intel Xeon)."]}